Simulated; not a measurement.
{"formula": "TlVAsI6", "space_group": "P312", "property": "magnetic ordering temperature, exchange couplings and magnons", "method": {"name": "r²SCAN+U+rVV10 (U = 1 eV on V) fit to collinear orders' energies, with a classical Monte Carlo", "program": "The DFT code and UppASD 6.0.2", "known_error": "On oxides and fluorides with a U it was mostly too low, and came within a quarter of the measured ordering temperature for 7 of 9 in our first test but only 1 of 11 in a second, where it gave 0.1 to 2 times the measured one, and it was far too high for a ferromagnetic iodide."}, "notes": ["These values belong to the calculated collinear order, which may well not be the real one, and another order would have others.", "The couplings are from the energies of collinear orders, with the relaxed crystal held. 10 runs were made, in cells of up to 36 atoms. The k-meshes have 9 to 18 points.", "The model leaves out anisotropy, which can hold a collinear order against a small gain.", "The Curie–Weiss temperature is much rougher than an ordering temperature, and can have the wrong sign where couplings compete.", "A coupling's neighbours are the number of such pairs that an atom of its first site has, on average.", "With the same couplings, quantum spins S would have mean-field and Curie–Weiss temperatures (S + 1)/S times as large as these classical ones.", "With a U the couplings and magnons may still be too strong. Classical spins order too low, which can hide that in the temperature.", "The values leave out spin–orbit coupling.", "The remaining notes are on the crystal's structure and ground state.", "In our tests on five chlorides and bromides, the gap in r²SCAN with a U was up to 1.5 eV too narrow.", "With spin–orbit coupling a gap in r²SCAN+U+rVV10 is usually too narrow, so it needn't be nearer the real one than the gap without.", "r²SCAN+U+rVV10 can choose the wrong magnetic order, or give one to a crystal that really has none."], "caution": "Some of these results are doubtful; see the notes after them.", "values": {"neel_temperature_K": null, "mean_field_temperature_K": null, "curie_weiss_temperature_K": -9.2, "model_keeps_the_order": false, "magnon_bandwidth_meV": null, "mean_spins_with_what_they_induce_μB": {"V": 3.0}, "chief_couplings": [{"pair": "V–V", "distance_Å": 7.36, "neighbours": 6, "spins": "67% opposed", "J_meV": -0.37}, {"pair": "V–V", "distance_Å": 7.41, "neighbours": 2, "spins": "opposed", "J_meV": -0.09}]}, "structure": {"cell": {"a": 7.361, "c": 7.405}, "sites": [["Tl", "1a", 0, 0, 0], ["V", "1d", "1/3", "2/3", 0.5], ["As", "1f", "2/3", "1/3", 0.5], ["I", "6l", 0.0021, 0.3688, 0.7229]], "relaxed_in": "r²SCAN+U+rVV10 (U = 1 eV on V)", "starting_structure": "a calculated one from the Alexandria database"}, "ground_state": {"method": "r²SCAN+U+rVV10", "program": "dft", "energy_above_hull_meV_per_atom": 49, "magnetic_order": "antiferromagnetic"}, "notes_on_the_results": {"notes": ["They are fitted to E = −Σ J e·e over pairs of unit vectors, so a positive J favours parallel spins. There are 2 couplings, out to 7.4 Å, which take in those of longer bonds. The fit misses the energies by 0.02 meV per spin, where those energies span 1.7 meV per spin. So large a misfit could hide weak couplings that matter, so the results are rough.", "All of one atom's couplings add up to: V +0.92 meV. In such a sum each counts as positive where it favours this order. In the model, parallel spins lie 1.7 meV per spin above this order, with the structure held.", "Cooled in UppASD, the model ends in a spiral or canted state, 0.18 meV per spin below this order. That gain is 28.5% of the cooled state's energy. In that state the V–V pairs at 7.36 Å that are parallel in this order have a mean cosine of −0.50, and the V–V pairs at 7.36 Å that are opposed in this order have a mean cosine of −0.50.", "In a classical Monte Carlo (UppASD) the cooled state orders at 2.5 K, against 5.0 K in mean field. Since that state isn't the collinear order that was calculated, neither of its temperatures is given as a value.", "The remaining notes are on the crystal's structure and ground state.", "The spins lie 7.4 Å or more apart and hardly couple, so they would be paramagnetic at all but the lowest temperatures.", "The ground state's band edges weren't searched for again with spin–orbit coupling, so its gap with that may be too wide."]}, "run_times": {"this_property": ["r²SCAN+U+rVV10 single point, 8 runs (spin-polarised): from 8 s (18 atoms, 18 k-points) to 19 s (36 atoms, 9 k-points) on 16 vCPUs (AMD EPYC), summing to 1.8 min.", "r²SCAN+U+rVV10 single point, 2 runs (18 atoms, 18 k-points, spin-polarised): 16 to 19 s each on 4 vCPUs (AMD EPYC).", "UppASD, classical Heisenberg Monte Carlo temperature scan with the model's ground state (2 spins and 8 couplings per cell, supercells of some thousands of spins): 30 s on 16 vCPUs (AMD EPYC).", "Together these used 39 vCPU-minutes."]}}